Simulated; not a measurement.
{"formula": "CsNaCeF6", "space_group": "P-31c", "property": "effective masses", "method": {"name": "r²SCAN without spin–orbit coupling or phonons, as the bare bands' conductivity masses, averaged over each edge's carriers at 300 K", "program": "The DFT code and BoltzTraP2 26.3.1"}, "notes": ["A carrier's mass is the harmonic mean over directions.", "The distance to the next band is the least at one k-point, among the states within 0.1 eV of the edge.", "A density-of-states mass gives the effective density of states at 300 K, and can lie under the conductivity mass where a band isn't parabolic.", "Values are capped at 50 mₑ. A heavier mass is only rough, and the interpolation's noise can make it far too light.", "Coordinates of k are in the reciprocal axes of the conventional cell.", "The remaining notes are on the crystal's structure and ground state.", "The gap of a halide in r²SCAN is typically 25 to 35% too narrow, by our tests."], "caution": "Some of these results are doubtful; see the notes after them.", "values": {"electron_mass_mₑ": "over 50", "electron_masses_by_direction_mₑ": {"in the ab plane": "over 50", "along c": "over 50"}, "electron_density_of_states_mass_mₑ": "over 50", "conduction_bottom_at": "Γ", "distance_to_the_next_conduction_band_eV": 0.0, "hole_mass_mₑ": 21, "hole_masses_by_direction_mₑ": {"in the ab plane": 27, "along c": 14}, "hole_density_of_states_mass_mₑ": 16, "effective_density_of_valence_states_at_300_K_per_cm3": 1.6e+21, "valence_top_at": "near k = (0.34, 0.32, 0.09)", "distance_to_the_next_valence_band_eV": 0.0}, "structure": {"cell": {"a": 6.063, "c": 12.591}, "sites": [["Cs", "2b", 0, 0, 0], ["Na", "2c", "1/3", "2/3", 0.25], ["Ce", "2d", "2/3", "1/3", 0.25], ["F", "12i", 0.017, 0.3901, 0.6553]], "relaxed_in": "r²SCAN", "starting_structure": "a calculated one from the Alexandria database"}, "ground_state": {"method": "r²SCAN", "program": "dft", "energy_above_hull_meV_per_atom": 48, "magnetic_order": "none"}, "notes_on_the_results": {"notes": ["The conduction band comes within 0.02 eV of its bottom at a point near k = (0.34, 0.32, 0.09) too.", "Electrons, whose edge lies at Γ: 57000 mₑ in the ab plane and 32000 along c, with a harmonic mean of 45000. Their band comes within 0.02 eV of that edge at a point near k = (0.34, 0.32, 0.09), where the gap counts as direct. Their density-of-states mass, with all bands and valleys, is 51 mₑ. Two bands meet at the edge, to within 5 meV.", "HSE06 puts the valence top at Γ, so the holes' masses may differ from these.", "The conduction band may be cerium's 4f, which r²SCAN misplaces."], "on_the_method": {"known_error": "We have no test on bands as narrow as its electrons' and holes', whose masses depend strongly on the functional, and whose real carriers often hop as small polarons."}}, "run_times": {"this_property": ["r²SCAN single point with band energies, 4 runs (18 atoms, 32 k-points): from 10 s (bands at 28 k-points) to 17 s (bands at 320 k-points) on 16 vCPUs, summing to 56 s.", "r²SCAN single point with band energies, 2 runs (18 atoms, 32 k-points): 15 s (bands at 1 k-point) and 18 s (bands at 12 k-points) on 4 vCPUs (Intel Xeon).", "BoltzTraP2, band interpolation and Boltzmann transport (18 atoms, 20 bands, 73 irreducible k-points): 8 s on 4 vCPUs (Intel Xeon).", "Together these used 18 vCPU-minutes."]}}